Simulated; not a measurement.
{"formula": "SrIn4", "space_group": "Cmcm", "property": "orbital make-up of the electronic states", "method": {"name": "r²SCAN, with Löwdin's projections of the states", "program": "our DFT code", "known_error": "In our tests on 61 crystals, our DFT code and VASP agreed within 0.05 eV on a centre and 1 point on a share nine times in ten, but another choice of orbitals often changes a share by 10 to 60% of itself, and typically moves a centre by 0.1 eV, or by 0.3 for an early metal's d and 0.7 for a metal's p."}, "notes": ["Our DFT code projects the states on free atoms' orbitals, made orthogonal by Löwdin's method, and our own script averages over energy, so counts and shares are approximate.", "A shell's centre is the mean energy of the middle 80% of its filled states, over all its element's atoms, and its marks are the means around their 10% and 90% points. Its count includes its share of the bonds, so a formally empty shell has one too.", "Energies are from the Fermi level, and states are counted down to −17 eV. A shell may have gaps between its marks, so its centre is a mean and needn't be a level. Weight in a distant band can pull a mark far out, and the centre too.", "Densities of states are of both spins, and are converged to about 5%, except beside narrow peaks and in dips. Those at the Fermi level are averaged over about 0.1 eV, so beside a steep edge they take in its tail.", "The rest of the states lies in shells that aren't named, such as most elements' outer s, or in no orbital, as between the atoms. Most metals' empty p shells aren't projected on, so their neighbours' counts and shares take in part of that weight.", "The empty d shell of Sr is projected on for the shares, and not for the counts.", "The d shell of Sr is wide enough to take in part of the neighbours' states, so its weight at the Fermi level can be too high.", "These states are calculated without spin–orbit coupling, which would split In 5p."], "caution": "The crystal's structure or ground state is in some doubt; see the notes after the results.", "values": {"filled_shells": {"In 5s": {"electrons_per_atom": 1.3, "centre_eV": -5.01, "lower_mark_eV": -8.0, "upper_mark_eV": -1.6}, "In 5p": {"electrons_per_atom": 2.1, "centre_eV": -2.53, "lower_mark_eV": -6.7, "upper_mark_eV": -0.4}}, "states_at_the_fermi_level_per_eV_per_atom": 0.49, "mean_states_per_eV_per_atom_in_ranges_from_the_fermi_level": {"−1.5 to 0 eV": 0.55, "−0.3 to 0 eV": 0.51, "0 to 0.3 eV": 0.45, "0 to 1.5 eV": 0.43}, "shares_at_the_fermi_level_percent": {"In 5p": 64, "Sr 4d": 21, "In 5s": 12, "the rest": 3}, "states_at_the_fermi_level_per_eV_per_atom_of_its_element": {"Sr 4d": 0.5, "In 5s": 0.075, "In 5p": 0.4}}, "structure": {"cell": {"a": 4.509, "b": 16.634, "c": 7.584}, "sites": [["Sr", "4c", 0, 0.3851, 0.25], ["In", "4a", 0, 0, 0], ["In", "4c", 0, 0.5908, 0.25], ["In", "8f", 0, 0.1927, 0.0537]], "relaxed_in": "r²SCAN", "starting_structure": "a calculated one from the Alexandria database"}, "ground_state": {"method": "r²SCAN", "program": "our DFT code", "energy_above_hull_meV_per_atom": 77, "magnetic_order": "none"}, "notes_on_the_results": {"notes": ["Within 1.5 eV of the Fermi level the density of states, per eV and atom and averaged over about 0.1 eV, is highest (0.60) at −0.40 eV. Within 1.5 eV of the Fermi level it is lowest (0.40) at +1.05 eV.", "The remaining notes are on the crystal's structure and ground state.", "The crystal lies 77 meV per atom above another structure of this formula, one from the Materials Project in space group I4/mmm."]}, "run_times": {"this_property": ["Our DFT code, r²SCAN single point with density of states, 2 runs (10 atoms, 320 k-points, 2,025-point k-mesh for the density of states): 57 to 67 s each on 16 vCPUs (Intel Xeon).", "Of these, the runs added for the analysis of the shells (methods run: r²SCAN) used 15 vCPU-minutes.", "Of these, the runs added for the analysis of the Fermi level (methods run: r²SCAN) used 18 vCPU-minutes.", "A calculation may also rest on runs that weren't added for it."]}}